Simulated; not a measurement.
{"film": "amorphous In–Ga–Zn oxide (In:Ga:Zn = 1:3:6)", "defect": "one F in place of an O", "series": "F atoms in place of O in amorphous In–Ga–Zn oxide (In:Ga:Zn = 1:3:6), from site to site", "method": "Plane-wave PAW DFT in our DFT code, at the one k-point (¼, ¼, ¼) and at the film's own fixed lattice. r²SCAN found the structures, with the middle of a smooth cutoff at 330 eV in the searches and then at 540 eV. HSE06, DD-PBE0 and HISS are single points at those structures, at 510 eV. DD-PBE0 has 1/ε∞ = 0.288 of exact exchange, by the film's calculated ε∞, and HISS is a double range-separated hybrid. An even number of electrons was relaxed without spin, and then tested for a lower magnetic state in r²SCAN, but not in the hybrids. \"HSE06, relaxed\" is no single point, but has each structure converged again in HSE06. At each charge DFT relaxed starting structures about the site. Where a first round of those gave a form of the wanted sort, with an even number of electrons, a learned potential proposed more. The lowest form of that sort was taken, which needn't be the lowest in the cell. Where hops were searched, it then settled, step by step, into any lower minimum that it reaches with its charge kept, either over less than 0.2 eV or, if that minimum is no hop away, by a way no higher than its lowest hop. The film wasn't annealed about it. At +1 it's the ion F⁻ at the chosen O's site, or within 2.5 Å of it. At −1, r²SCAN searched for a form that traps two further electrons on metals, of which one lies within 4.2 Å of that site or of the ion. Where there is none, or the level (+1/−1) lies over the conduction edge, it's a shallow donor as far as this search shows, and any such trap is at most metastable. Its starts had the ion at or beside its site, so that form and level are for an ion that has had no time to diffuse away. Parting into a neutral vacancy and a distant ion is often lower, and is estimated apart, where both were calculated. That adds the vacancy's formation energy to that of the added ion that is its cell's lowest in r²SCAN, with no interaction or barrier. Charge 0 wasn't searched, since all three traps of one electron that we tested gave it to the band in a larger cell. A formation energy has the Fermi level at the same method's conduction edge, counts F from ½F₂ and O from ½O₂ at rest, and has Kumagai and Oba's correction for a charge's images. A level (q/q′) is the Fermi level at which those charges' lowest forms tie. Unless they say otherwise, levels are counted from the same method's conduction edge in the perfect cell, with its atoms at rest, so a positive one is in the band. The valence edge is that cell's highest filled level, and a level under it means that the holes would rather be in the band. Two charges' forms may lie at different places, and what is calculated from both then includes the energy of that move. The edges are from a 2×2×2 mesh through Γ. Electrons that spread over more than a quarter of the atoms are the band's, and give no value. Atoms' charges and spins, lengths and harmonic wavenumbers are r²SCAN's, the last with all but the defect's own atoms held. A free energy adds the ideal gases, those atoms' modes and an O₂'s spin states, less the chosen O's three modes for each O of the film that those atoms include or replace, and no other change in the film's vibrations or edges. To see whether the glass itself had relaxed, each of r²SCAN's forms was undone and relaxed, which can miss a gain. A form one hop away wasn't, and may include one. It's the end of a hop that was recorded, and others may end lower. In, Ga and Zn count as bonded to O, F or N within 2.65, 2.35 and 2.5 Å, and to Cl within 0.35 more. Two anions are bonded within 2.1 Å, or 2.3 with Cl. A metal's count of O leaves out an added O₂. Its bond to O is broken or made if it passes that length by 0.15 Å on both sides. Coordinates are in Å from the middle of the defect's anions, or from the O that has most of a lone hole, as are a form's distances to the chosen site and to other forms. The film's change leaves out any atom that is added or taken out, with its bonds.", "film's_making": "The film is modelled by 8 cubic, periodic and stoichiometric cells of 154 atoms, with no surface and no hydrogen of their own. A learned potential cooled each from a melt, at 10 K/ps from 1,900 to 700 K, at no pressure. r²SCAN relaxed the cells to zero pressure, though a cube keeps a shear stress of about 1 GPa, and aged them: it put a vacancy (neutral, and +2) or a proton at each O, or a hydride beside each metal atom, relaxed, undid that and relaxed again, and kept any form that was over 0.04 eV lower with no O–O or metal–metal bond. A wider search can still find lower ones. A sputtered or ALD film isn't made so, and its structure may differ.", "known_errors": "At 30 sites of ten such defects in three compositions, r²SCAN's search was repeated with up to twice the starts and other random shakes. Of their 55 forms, 51 kept their energy within 0.05 eV. The other four differed by 0.3 to 0.5 eV (20 to 35% of r²SCAN's mean gap), two each way, so a search can miss a lower form. The two that fell were among the five traps beside F or Cl, so the level (+1/−1) may well be too high, there by 0.15 eV. In cells four times as large, relaxed again in r²SCAN at the lower cutoff and with no new search, 55 formation energies moved by 0.13 eV, and 39 levels by 0.12 (root mean squares; both about 9% of that gap). Those of charged added O, of two holes and of two trapped electrons moved by up to 0.5. At the same structures, 16 r²SCAN levels differed in VASP by 0.04 eV, and 47 formation energies by 0.08 (root mean squares; 3 and 6% of that gap). From each method's conduction edge, 27 two-electron levels of added O, and of N, F or Cl in an O's place, lay on average 0.60 eV higher in r²SCAN than in the RPA with G₀W₀'s edge, and 0.42 higher in HSE06 (20 and 14% of G₀W₀'s gap). DD-PBE0's and HISS's differed from the RPA's by 2 and 4% of it (root mean squares).", "lab_check": "No energy or level of this defect in an amorphous film was compared with a measurement, so those and their trends with composition are unchecked. In crystals, the enthalpies of making ZnF₂ and GaF₃ from their metals' oxides and F₂, with O₂ given off, were compared with measured ones, at 298 K and with r²SCAN's harmonic modes. HSE06's were 2.5% off (0.05 eV for each F; a root mean square), within our bar of 0.2 eV, r²SCAN's and DD-PBE0's 3%, and HISS's 6%. In crystalline In₂O₃ and ZnO, r²SCAN's search found no form that traps further electrons. That agrees with measured films of In₂O₃ and (Mg,Zn)O, in which F is a shallow donor, though most of their F gives no carrier. HSE06's gap of amorphous InGaZnO₄ is 21% under measured ones, and DD-PBE0's and HISS's are 8 to 9% over.", "cell": {"atoms": "In7 Ga21 Zn42 O84", "side_Å": 12.36, "film's_density_g/cm³": 5.44}, "site": "cell 5, site 132 (InGaZn2), an O that was chosen at random, apart from its cell's others", "that_O_in_the_perfect_film": {"its_metals_(and_how_many_O_each_has)": "Zn at 1.92 Å (4 O), Zn at 1.97 Å (4 O), Ga at 2.03 Å (5 O), In at 2.23 Å (6 O)", "Bader_charge_e": -1.3, "electron's_potential_energy_over_the_mean_at_O_eV": -0.2, "atoms_within_3.5_Å_of_it_xyz": "O 0.00 0.00 0.00; Zn 0.03 0.03 1.92; Zn 1.13 -1.37 -0.84; Ga -1.95 0.53 -0.19; In 0.55 1.52 -1.54; O -1.42 0.84 -2.11; O -1.98 0.56 1.73; Zn -1.50 -2.45 0.16; O 2.21 1.90 -0.27; O -2.69 -1.13 -0.57; O 1.68 -0.54 -2.48; O 0.08 -3.01 -0.88; O -0.24 3.24 -0.32; O 0.39 1.83 2.69; O 2.50 -0.87 2.03"}, "cell's_gap_eV": {"r²SCAN": 1.35, "HSE06": 2.53, "DD-PBE0": 3.6, "HISS": 3.42, "HSE06, relaxed": 2.58}, "calculated_static_permittivity_in_the_correction": 11.7, "charges": [{"charge": "+1", "starting_structures": "26, of which 1 went to another place or bonding", "it_is": "a fluoride ion", "its_anions": [{"atom": "F", "its_metals_(and_how_many_O_each_has)": "Zn at 1.98 Å (3 O), Zn at 2.00 Å (3 O), In at 2.56 Å (5 O)", "Bader_charge_e": -0.8}], "from_the_chosen_site_Å": 0.44, "film's_change": {"furthest_move": "O by 1.18 Å", "move_over_0.5_Å": "1 O and 1 Zn", "bonds_broken": "1 Ga–O and 1 Zn–O", "bonds_made": "1 Zn–O"}, "atoms_within_3.5_Å_xyz": "F 0.00 0.00 0.00; Zn -0.39 0.29 1.92; Zn 1.00 -1.27 -1.19; In 0.22 1.84 -1.77; Ga -2.58 0.82 -0.41; O -2.23 0.83 1.43; O 1.84 2.05 -0.43; Zn -1.76 -2.19 -0.06; O -1.68 1.04 -2.06; O -0.16 -2.79 -1.07; O 1.32 -0.28 -2.75; O -3.02 -0.92 -0.79; O 2.43 -0.74 2.10; O 0.03 2.10 2.54; O -0.11 -0.98 3.24; O 2.62 -2.13 -0.55; Zn 1.56 2.70 1.41", "its_own_atoms'_wavenumbers_cm⁻¹": [422, 209, 169], "formation_energy_eV": {"r²SCAN": -0.74, "HSE06": -0.52, "DD-PBE0": -0.08, "HISS": -0.15, "HSE06, relaxed": -0.5}, "of_which_the_images'_correction_in_r²SCAN_eV": 0.15, "to_add_for_a_free_energy_eV": {"against": "1 bar of F₂ and 0.2 bar of O₂", "100 °C": -0.08}}, {"charge": "−1", "starting_structures": "46, of which 31 shared their charge with a band, or had no bond to hold it", "it_is": "a fluoride ion, with two electrons trapped near it", "its_anions": [{"atom": "F", "its_metals_(and_how_many_O_each_has)": "Zn at 2.00 Å (3 O), Zn at 2.15 Å (4 O), Zn at 2.32 Å (4 O)", "Bader_charge_e": -0.81}], "trapped_electrons": {"of_the_highest_filled_level": "Zn with 3 O has 20% (and gains 0.52 e), Zn with 3 O has 20% (and gains 0.55 e)", "closest_of_those_metals": "Zn–Zn at 2.56 Å, against 3.29 in the perfect film"}, "from_the_chosen_site_Å": 3.75, "film's_change": {"furthest_move": "Zn by 0.41 Å"}, "atoms_within_3.5_Å_xyz": "F 0.00 0.00 0.00; Zn -0.45 0.49 -1.89; Zn -1.93 0.27 0.91; Zn -0.10 -2.17 0.81; Ga 2.44 -0.87 0.11; O -1.96 -1.69 0.48; O 1.40 -2.26 -0.46; O 2.30 0.48 1.35; O -0.95 1.92 1.75; O -2.00 1.51 -1.40; O -0.69 -1.31 -2.59; O 1.05 2.89 0.02; Zn -1.15 2.99 -0.32; O 0.84 1.42 -2.88; Zn -2.24 -1.95 -1.48; O 0.59 -1.93 2.67; O 3.10 0.26 -1.25; In 1.03 2.48 2.10; Zn 1.53 -0.20 3.04; Zn 2.81 1.97 -0.24", "its_own_atoms'_wavenumbers_cm⁻¹": [332, 251, 237], "trapped_electrons'_Kohn–Sham_level_from_the_conduction_edge_eV": {"r²SCAN": -0.67, "HSE06": -1.3, "DD-PBE0": -2.24, "HISS": -1.83, "HSE06, relaxed": -1.28}, "formation_energy_eV": {"r²SCAN": 0.46, "HSE06": 0.29, "DD-PBE0": -0.13, "HISS": 0.11, "HSE06, relaxed": 0.26}, "of_which_the_images'_correction_in_r²SCAN_eV": 0.09, "to_add_for_a_free_energy_eV": {"against": "1 bar of F₂ and 0.2 bar of O₂", "100 °C": -0.07}}], "between_the_charges'_forms_in_r²SCAN_Å": {"+1 and −1": 3.9}, "levels_from_the_conduction_edge_eV": {"(+1/−1)": {"r²SCAN": 0.6, "HSE06": 0.4, "DD-PBE0": -0.02, "HISS": 0.13, "HSE06, relaxed": 0.38}}, "stablest_of_these_charges_at_the_conduction_edge,_before_any_hop": {"r²SCAN": "+1", "HSE06": "+1", "DD-PBE0": "−1", "HISS": "+1", "HSE06, relaxed": "+1"}, "those_methods_agree_on_it": false, "formation_energy_of_this_site's_bare_vacancy,_before_any_settling_elsewhere,_by_charge_eV": {"0": {"r²SCAN": 3.77, "HSE06": 3.59, "DD-PBE0": 3.69, "HISS": 4.08, "HSE06, relaxed": 3.58}}, "energy_of_filling_it_from_½F₂,_with_electrons_at_the_conduction_edge_eV": {"from charge 0 to +1": {"r²SCAN": -4.52, "HSE06": -4.11, "DD-PBE0": -3.77, "HISS": -4.23, "HSE06, relaxed": -4.09}}, "if_it_parts_into_that_vacancy_and_a_distant_ion": {"added_ions_compared_in_this_cell": 2, "formation_energy_of_the_lowest_at_−1_eV": {"r²SCAN": -3.27, "HSE06": -3.27, "DD-PBE0": -3.79, "HISS": -3.95, "HSE06, relaxed": -3.3}, "its_sum_with_the_neutral_vacancy's_eV": {"r²SCAN": 0.5, "HSE06": 0.32, "DD-PBE0": -0.1, "HISS": 0.13, "HSE06, relaxed": 0.28}, "that_sum_over_the_searched_form_at_−1_eV": {"r²SCAN": 0.04, "HSE06": 0.03, "DD-PBE0": 0.03, "HISS": 0.02, "HSE06, relaxed": 0.02}, "level_(+1/−1)_with_that_sum,_from_the_conduction_edge_eV": {"r²SCAN": 0.62, "HSE06": 0.42, "DD-PBE0": -0.01, "HISS": 0.14, "HSE06, relaxed": 0.39}}, "notes": ["At charge +1, this is the form into which it settled while its hops were searched, 0.07 eV under the first search's lowest in r²SCAN. ", "At charge −1 the ion lies 3.8 Å from its site, so that form may be better seen as an added ion near a neutral vacancy.", "At charge +1, r²SCAN's search also reached a form that is 0.17 eV lower, but isn't counted, as it has another place or bonding.", "In r²SCAN, HSE06, HISS and relaxed HSE06 it's a shallow donor here, unless the ion can leave its site behind, and this form at −1 is at most metastable."], "note_on_the_runs": "A run of rough relaxations has up to four, with the time of all and the steps of the longest.", "run_times": ["rough r²SCAN relaxations of a search, in our DFT code, 32 runs (154 atoms): 58 to 1,844 s each on 4 vCPUs (AMD EPYC, Intel Xeon).", "relaxations with a learned potential, and not DFT (154 atoms): 7 s on one shared H100.", "r²SCAN relaxation and single point, in our DFT code, 4 runs (154 atoms): 145 to 239 s each on 8 vCPUs (AMD EPYC, Intel Xeon).", "single points in HSE06, DD-PBE0, HISS, with the search for lower states, in our DFT code, 2 runs (154 atoms): 635 to 676 s each on 16 vCPUs (AMD EPYC).", "HSE06 relaxation and single point, in our DFT code, 2 runs (154 atoms): 422 to 423 s each on 16 vCPUs (AMD EPYC).", "r²SCAN force constants by finite differences, in our DFT code, 4 runs (154 atoms): 180 to 345 s each on 8 vCPUs (AMD EPYC, Intel Xeon).", "the molecule F₂ in each method, with its modes, in our DFT code (2 atoms): 238 s on 8 vCPUs (AMD EPYC 9755).", "the molecule O₂ in each method, in our DFT code (2 atoms): 270 s on 8 vCPUs (AMD EPYC).", "single points in HSE06, DD-PBE0, HISS, with the search for lower states, in our DFT code (154 atoms): 39 s on one H100.", "HSE06 relaxation and single point, in our DFT code (154 atoms): 31 s on one H100.", "r²SCAN relaxation and single point, in our DFT code (154 atoms): 11 s on one H200.", "single points in HSE06, DD-PBE0, HISS, with the search for lower states, in our DFT code (154 atoms): 50 s on one H200.", "HSE06 relaxation and single point, in our DFT code (154 atoms): 19 s on one H200.", "single points in r²SCAN, HSE06, DD-PBE0, HISS, with the search for lower states, in our DFT code (154 atoms): 94 s on one H200.", "single points in HSE06, with the search for lower states, in our DFT code (154 atoms): 34 s on one H200."]}